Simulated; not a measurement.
{"material": "amorphous SiO₂/largely crystalline HfO₂ with an oxide layer of 75% Ga and 25% Ba", "family": "dipole layers between amorphous silica and largely crystalline hafnia", "design": {"dopant": "Ga", "codopant": "Ba", "share": 25}, "added_cations_1e14_per_cm2": {"Ba": 1.81, "Ga": 5.44}, "method": "Learned potentials made this structure. NEP89 quenched the two films, and PET-MAD relaxed them, and then, with every mass set to 25 u, melted the middle of the stack at 5000 K, held it at 3200 K for 4.5 ps, cooled it to 1400 K in 9 ps and then to 100 K, and relaxed it. r²SCAN at 500 eV (PAW, Γ point, dipole correction) then relaxed it for up to 12 steps, towards 0.12 eV/Å. Atoms tagged 0 stayed where the potentials put them, and those tagged 2 moved as one body. The undoped stacks' and crystalline oxides' values were calculated beforehand in the DFT code, with the same PAW files. A threshold shift is the vacuum step of a blank, which is the same stack with a layer of HfO₂, less this stack's.", "check_against_measurements": "This method missed its check: for six elements, differences between mean shifts were 0.32 V off, where 0.25 was allowed and predicting no change gives 0.44. That supports a large change's direction, and not its size. The other quantities are unchecked. No measured shift was compared for Ba. No measured shift was compared for Ga.", "limits": "There is no silicon channel, gate metal or fixed charge, and the layer was put at the interface by hand. The potentials have no explicit long-range electrostatics. PET-MAD's energies favour large dipoles more than r²SCAN's do, so it probably exaggerates differences between layers. The slab's free faces can set its gap. The melt's height is fixed by an assumed volume for each oxide, which the added thickness mostly repeats.", "note": "This is one small glass. Its step scatters from glass to glass by 0.6 to 1.2 V, depending on the layer, so only the mean of many is a prediction. A state's shares are as the DFT code divides it among the atoms, and another division would give other shares.", "zero_of_the_shifts": "The blank only adds HfO₂ to HfO₂, which should shift nothing, yet its vacuum step lies 0.26 ± 0.05 V from that of the stack with no layer, for an unknown cause. So the zero of these shifts is unsure by about that much, and those from the blank were mostly more negative than the measured ones.", "threshold_shift_of_all_cells_V": {"mean": -0.39, "standard_error": 0.079, "cells": 128, "mean_from_the_stack_with_no_layer": -0.126}, "r2SCAN": {"vacuum_step_hafnia_less_silica_eV": 1.108, "slab_gap_eV": 2.893, "highest_filled_state_shares": {"O": 0.93, "Si": 0.03, "Hf": 0.0, "Ga": 0.0, "Ba": 0.03}, "lowest_empty_state_shares": {"O": 0.7, "Si": 0.25, "Hf": 0.0, "Ga": 0.03, "Ba": 0.02}, "threshold_shift_V": -2.697, "largest_force_left_eV_per_angstrom": 0.116, "dopants": {"Ba": {"effective_coordination_number": 6.26, "oxygen_bond_angstrom": 2.731, "share_of_its_oxygens_on_Si": 0.8, "share_of_its_oxygens_on_Hf": 0.47}, "Ga": {"effective_coordination_number": 3.89, "oxygen_bond_angstrom": 1.866, "share_of_its_oxygens_on_Si": 0.37, "share_of_its_oxygens_on_Hf": 0.58}}, "Si_O_Si_bridges": 39, "oxygens_on_one_Si": 18, "O_O_bonds": 0}, "structure_from_the_learned_potentials": {"cell_angstrom": [10.5, 10.5, 29.0], "elements": "O Si O O Si O O O O O O O Si Si O O Si Si O O Si O O O O O O Si Si O Si Si O Si Si Si O Si O O O Si Si O O O O O Si Si O O Si Si O O O O O O Si O O O O Si O O O O Si O O O O Hf O O Hf O O O O O O O Hf O O O O O O Hf O O O O Hf O O O Hf Hf O O Hf Hf O O O O O O O O Hf O Hf O Hf Hf O Hf O Hf O Hf O Hf Hf O Hf O O Hf O Hf Hf O O Hf O Hf O O Ga O O Ga O Ba O Ga Ba Ga O O O Ga Ga O O", "tags": "1110101000100111000001001001111110110001010111110001001000010100101100101222221122111122212121221122121111222111111212221222212121112121222112111111111111111111111", "positions_angstrom": [[2.105, 8.002, 10.318], [8.926, 10.402, 16.108], [0.869, 3.948, 12.285], [10.174, 3.996, 5.347], [4.344, 2.303, 10.93], [6.128, 1.006, 5.825], [4.629, 3.918, 10.574], [4.032, 7.667, 8.448], [0.287, 7.834, 7.663], [8.171, 8.088, 8.012], [4.03, 1.791, 12.369], [9.475, 1.37, 5.738], [5.433, 10.312, 6.719], [3.293, 4.002, 9.633], [10.056, 8.643, 9.966], [7.218, 1.453, 12.408], [9.619, 8.668, 8.412], [2.504, 10.096, 6.981], [2.319, 4.42, 5.725], [2.261, 8.677, 6.178], [0.765, 8.012, 6.118], [6.743, 7.211, 9.999], [1.303, 0.606, 6.608], [10.314, 9.224, 5.508], [5.465, 1.463, 10.152], [5.412, 8.695, 6.401], [7.575, 3.194, 5.649], [1.535, 5.628, 16.295], [5.554, 7.33, 14.005], [2.918, 2.401, 9.959], [5.946, 8.271, 11.024], [7.845, 0.332, 11.442], [10.28, 4.026, 9.903], [4.936, 7.294, 7.144], [6.08, 4.378, 14.839], [0.774, 4.834, 10.984], [6.409, 2.52, 7.951], [6.594, 1.3, 9.012], [6.242, 6.45, 7.591], [2.189, 5.009, 10.211], [8.523, 5.543, 8.571], [0.632, 7.879, 10.986], [10.264, 0.127, 6.392], [7.961, 1.026, 9.87], [2.921, 4.837, 16.001], [4.264, 7.962, 14.777], [7.693, 4.16, 14.496], [6.978, 9.491, 11.274], [9.132, 2.937, 6.055], [0.816, 5.0, 5.979], [6.099, 10.469, 8.202], [0.623, 8.575, 12.41], [6.217, 2.586, 6.326], [9.75, 4.507, 8.444], [5.449, 7.539, 12.347], [9.269, 3.171, 7.659], [0.504, 5.069, 7.577], [4.152, 6.164, 6.268], [0.719, 6.55, 5.415], [4.58, 9.022, 10.425], [3.755, 4.588, 6.498], [2.393, 2.435, 14.678], [2.544, 9.824, 8.573], [3.454, 4.271, 8.062], [0.178, 6.329, 11.116], [7.463, 6.754, 8.584], [5.63, 2.882, 14.34], [9.34, 0.015, 11.936], [3.888, 0.28, 6.578], [4.923, 3.544, 6.0], [3.324, 8.649, 9.497], [9.679, 10.195, 7.855], [1.235, 2.499, 17.837], [2.746, 2.536, 21.633], [0.021, 2.527, 21.828], [4.151, 7.777, 22.123], [2.779, 0.779, 23.584], [8.03, 0.779, 23.585], [10.449, 4.302, 18.32], [9.646, 9.181, 15.224], [0.014, 6.024, 21.832], [8.024, 4.278, 23.599], [1.393, 4.225, 19.794], [9.151, 4.318, 20.04], [3.895, 0.774, 19.826], [1.485, 7.71, 19.759], [9.397, 4.274, 22.124], [2.774, 4.276, 23.594], [0.34, 0.772, 23.643], [9.235, 5.797, 17.958], [2.738, 6.022, 21.636], [5.455, 5.661, 14.117], [7.988, 6.022, 21.638], [7.916, 6.23, 19.386], [7.997, 2.538, 21.638], [0.021, 9.522, 21.824], [1.334, 0.748, 19.72], [4.243, 6.058, 18.262], [1.488, 2.527, 23.216], [8.027, 7.775, 23.589], [8.884, 0.756, 19.919], [5.586, 7.782, 23.653], [5.282, 7.892, 18.403], [10.377, 0.858, 18.272], [1.025, 7.019, 15.656], [1.46, 5.825, 17.91], [4.15, 4.278, 22.123], [6.739, 2.53, 23.22], [5.267, 9.527, 21.831], [5.949, 4.443, 16.436], [6.706, 4.517, 19.377], [3.927, 4.109, 19.968], [6.906, 6.962, 17.722], [3.731, 2.589, 17.712], [9.122, 7.866, 19.946], [0.336, 7.775, 23.648], [5.12, 4.182, 18.18], [5.59, 0.778, 23.646], [9.402, 7.773, 22.12], [5.583, 4.278, 23.652], [7.865, 9.373, 19.532], [4.156, 0.78, 22.119], [2.775, 7.775, 23.591], [6.734, 6.027, 23.223], [5.272, 2.531, 21.83], [7.824, 2.752, 19.554], [5.264, 6.03, 21.837], [2.389, 9.379, 19.401], [2.745, 9.526, 21.635], [2.604, 6.074, 19.556], [0.26, 10.177, 13.477], [9.179, 2.628, 18.122], [1.487, 9.522, 23.216], [6.114, 9.855, 18.494], [7.997, 9.525, 21.636], [2.529, 2.506, 19.536], [0.333, 4.274, 23.65], [9.407, 0.774, 22.118], [6.737, 9.527, 23.218], [6.168, 2.206, 18.547], [9.812, 1.947, 13.854], [1.483, 6.022, 23.22], [3.933, 7.909, 19.986], [7.85, 2.17, 14.125], [1.365, 0.964, 12.512], [0.429, 4.404, 16.157], [0.834, 8.766, 16.187], [10.206, 0.885, 16.267], [4.447, 0.554, 15.456], [3.63, 9.453, 15.579], [6.938, 7.86, 14.528], [0.461, 1.176, 10.134], [6.572, 7.819, 19.994], [2.307, 3.106, 16.389], [8.619, 6.49, 15.573], [5.001, 0.808, 18.313], [0.97, 9.566, 17.825], [7.706, 0.648, 15.388], [1.818, 9.682, 14.925], [4.142, 1.789, 14.185], [1.011, 2.553, 13.445], [3.694, 9.226, 17.58], [8.727, 9.928, 17.668]]}, "structure_after_r2SCAN": {"cell_angstrom": [10.5, 10.5, 29.0], "elements": "O Si O O Si O O O O O O O Si Si O O Si Si O O Si O O O O O O Si Si O Si Si O Si Si Si O Si O O O Si Si O O O O O Si Si O O Si Si O O O O O O Si O O O O Si O O O O Si O O O O Hf O O Hf O O O O O O O Hf O O O O O O Hf O O O O Hf O O O Hf Hf O O Hf Hf O O O O O O O O Hf O Hf O Hf Hf O Hf O Hf O Hf O Hf Hf O Hf O O Hf O Hf Hf O O Hf O Hf O O Ga O O Ga O Ba O Ga Ba Ga O O O Ga Ga O O", "tags": "1110101000100111000001001001111110110001010111110001001000010100101100101222221122111122212121221122121111222111111212221222212121112121222112111111111111111111111", "positions_angstrom": [[2.155, 8.038, 10.338], [8.911, 10.853, 15.912], [0.951, 4.178, 12.299], [10.174, 3.996, 5.347], [4.378, 2.33, 10.966], [6.128, 1.006, 5.825], [4.653, 3.948, 10.592], [4.032, 7.667, 8.448], [0.287, 7.834, 7.663], [8.171, 8.088, 8.012], [4.123, 1.804, 12.42], [9.475, 1.37, 5.738], [5.433, 10.312, 6.719], [3.321, 4.031, 9.648], [10.085, 8.704, 9.948], [7.234, 1.598, 12.273], [9.619, 8.668, 8.412], [2.504, 10.096, 6.981], [2.319, 4.42, 5.725], [2.261, 8.677, 6.178], [0.765, 8.012, 6.118], [6.747, 7.258, 9.976], [1.303, 0.606, 6.608], [10.314, 9.224, 5.508], [5.458, 1.482, 10.137], [5.412, 8.695, 6.401], [7.575, 3.194, 5.649], [1.41, 6.073, 15.953], [5.584, 7.711, 13.868], [2.94, 2.441, 10.003], [5.969, 8.4, 10.928], [7.879, 0.435, 11.378], [10.31, 4.073, 9.902], [4.936, 7.294, 7.144], [6.139, 4.721, 14.672], [0.811, 4.94, 10.943], [6.409, 2.52, 7.951], [6.594, 1.3, 9.012], [6.242, 6.45, 7.591], [2.215, 5.073, 10.148], [8.523, 5.543, 8.571], [0.662, 7.96, 10.971], [10.264, 0.127, 6.392], [7.996, 1.098, 9.797], [2.747, 5.298, 15.482], [4.337, 8.427, 14.624], [7.709, 4.491, 14.2], [7.03, 9.59, 11.156], [9.132, 2.937, 6.055], [0.816, 5.0, 5.979], [6.099, 10.469, 8.202], [0.662, 8.688, 12.373], [6.217, 2.586, 6.326], [9.75, 4.507, 8.444], [5.364, 7.73, 12.221], [9.269, 3.171, 7.659], [0.504, 5.069, 7.577], [4.152, 6.164, 6.268], [0.719, 6.55, 5.415], [4.633, 9.165, 10.293], [3.755, 4.588, 6.498], [2.414, 2.676, 14.586], [2.544, 9.824, 8.573], [3.454, 4.271, 8.062], [0.181, 6.42, 11.036], [7.463, 6.754, 8.584], [5.606, 3.252, 14.162], [9.377, 0.122, 11.833], [3.888, 0.28, 6.578], [4.923, 3.544, 6.0], [3.345, 8.68, 9.485], [9.679, 10.195, 7.855], [1.212, 3.012, 17.569], [2.703, 3.058, 21.363], [-0.023, 3.05, 21.558], [4.107, 8.3, 21.853], [2.735, 1.302, 23.314], [7.987, 1.302, 23.315], [10.408, 4.822, 18.073], [9.638, 9.615, 15.055], [-0.029, 6.547, 21.562], [7.981, 4.801, 23.329], [1.358, 4.74, 19.531], [9.121, 4.83, 19.764], [3.847, 1.261, 19.36], [1.428, 8.186, 19.45], [9.354, 4.797, 21.854], [2.731, 4.799, 23.324], [0.296, 1.295, 23.373], [9.276, 6.395, 17.751], [2.694, 6.544, 21.366], [5.514, 6.062, 14.076], [7.944, 6.545, 21.368], [7.897, 6.735, 19.145], [7.954, 3.061, 21.368], [-0.022, 10.045, 21.554], [1.279, 1.292, 19.497], [4.185, 6.518, 17.962], [1.445, 3.05, 22.946], [7.984, 8.298, 23.319], [8.833, 1.285, 19.654], [5.542, 8.305, 23.383], [5.236, 8.335, 18.156], [10.336, 1.394, 18.056], [0.912, 7.504, 15.39], [1.503, 6.231, 17.569], [4.107, 4.801, 21.853], [6.696, 3.053, 22.95], [5.224, 10.049, 21.562], [6.084, 4.772, 16.258], [6.688, 5.006, 19.195], [3.905, 4.615, 19.716], [6.824, 7.328, 17.468], [3.716, 3.238, 17.422], [9.055, 8.418, 19.675], [0.292, 8.298, 23.378], [5.138, 4.716, 17.987], [5.547, 1.301, 23.376], [9.359, 8.296, 21.85], [5.54, 4.801, 23.382], [7.78, 9.894, 19.284], [4.113, 1.303, 21.85], [2.732, 8.298, 23.321], [6.691, 6.55, 22.954], [5.228, 3.054, 21.56], [7.79, 3.244, 19.292], [5.22, 6.553, 21.567], [2.346, 9.87, 19.173], [2.702, 10.048, 21.365], [2.553, 6.567, 19.274], [0.312, 10.346, 13.366], [9.147, 3.151, 17.85], [1.444, 10.045, 22.946], [6.034, 10.3, 18.13], [7.954, 10.048, 21.366], [2.516, 3.01, 19.261], [0.29, 4.797, 23.38], [9.364, 1.297, 21.848], [6.694, 10.05, 22.948], [6.142, 2.666, 18.298], [9.794, 2.19, 13.59], [1.44, 6.545, 22.95], [3.889, 8.382, 19.734], [7.885, 2.498, 13.902], [1.376, 1.162, 12.376], [0.238, 4.925, 15.877], [0.819, 9.183, 16.086], [10.162, 1.368, 16.032], [4.436, 0.98, 15.701], [3.614, 9.808, 15.516], [6.987, 8.317, 14.217], [0.46, 1.253, 10.047], [6.529, 8.317, 19.721], [2.322, 3.622, 16.173], [8.577, 6.854, 15.357], [4.983, 1.31, 17.805], [0.927, 10.106, 17.624], [7.649, 1.052, 15.209], [1.859, 10.057, 14.791], [4.183, 2.104, 14.238], [1.038, 2.723, 13.362], [3.527, 9.443, 17.355], [8.707, 10.404, 17.459]]}, "run_times": ["melt and quench of 2 cells with the learned potential PET-MAD, 64 runs (163 atoms): 2,168 to 7,586 s each on 4 vCPUs (AMD EPYC, Intel Xeon).", "r²SCAN relaxation, 128 runs (163 atoms): 116 to 710 s each on 16 vCPUs (AMD EPYC, Intel Xeon).", "HSE06 single point, 4 runs (163 atoms): 454 to 679 s each on 16 vCPUs (AMD EPYC)."]}